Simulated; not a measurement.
{"formula": "K2Ca3Br8", "space_group": "C2/m", "property": "electric field gradients and quadrupole couplings", "method": {"name": "r²SCAN+rVV10", "program": "dft", "known_error": "In our tests on 74 crystals, 83 quadrupole couplings of various elements lay typically 10% from the measured ones, and within 25% four times in five, though small ones can be far off."}, "notes": ["The gradients are for atoms at rest. Vzz is the tensor's principal value of largest size. A coupling is the size of eQVzz/h, for the isotope's tabulated quadrupole moment Q (Stone, IAEA, INDC(NDS)-0833, 2021). A site's number counts its element's sites in the structure's order.", "The remaining notes are on the crystal's structure and ground state.", "The gap of a halide in r²SCAN+rVV10 is typically 25 to 35% too narrow, by our tests."], "values": {"sites": {"K": {"Vzz_1e21_V_per_m2": -0.91, "asymmetry": 0.05, "isotope": "39K", "quadrupole_coupling_size_MHz": 1.33, "highest_NQR_line_MHz": 0.667}, "Ca1": {"Vzz_1e21_V_per_m2": 1.2, "asymmetry": 0.45, "isotope": "43Ca", "quadrupole_coupling_size_MHz": 1.19, "highest_NQR_line_MHz": 0.249}, "Ca2": {"Vzz_1e21_V_per_m2": 0.57, "asymmetry": 0.26, "isotope": "43Ca", "quadrupole_coupling_size_MHz": 0.56, "highest_NQR_line_MHz": 0.119}, "Br1": {"Vzz_1e21_V_per_m2": -2.63, "asymmetry": 0.03, "Vzz_axis": "at 81° to its shortest bond (to Ca)", "isotope": "79Br", "quadrupole_coupling_size_MHz": 19.6, "highest_NQR_line_MHz": 9.82}, "Br2": {"Vzz_1e21_V_per_m2": -7.51, "asymmetry": 0.08, "Vzz_axis": "at 87° to its shortest bond (to Ca)", "isotope": "79Br", "quadrupole_coupling_size_MHz": 56.1, "highest_NQR_line_MHz": 28.1}, "Br3": {"Vzz_1e21_V_per_m2": -5.61, "asymmetry": 0.24, "Vzz_axis": "at 86° to its shortest bond (to Ca)", "isotope": "79Br", "quadrupole_coupling_size_MHz": 41.9, "highest_NQR_line_MHz": 21.1}}}, "structure": {"cell": {"a": 15.746, "b": 8.516, "c": 7.31, "beta": 108.66}, "sites": [["K", "4i", 0.2653, 0, 0.8375], ["Ca", "2a", 0, 0, 0], ["Ca", "4h", 0, 0.2598, 0.5], ["Br", "4i", 0.1054, 0, 0.408], ["Br", "4i", 0.3842, 0, 0.5518], ["Br", "8j", 0.1084, 0.2329, 0.8993]], "relaxed_in": "r²SCAN+rVV10", "starting_structure": "a calculated one from the Open Quantum Materials Database"}, "ground_state": {"method": "r²SCAN+rVV10", "program": "dft", "energy_above_hull_meV_per_atom": 25, "magnetic_order": "none"}, "notes_on_the_results": {"notes": ["By Löwdin's projections, Br1's p orbital along the axis of Vzz holds 1.86 electrons, and the two across it 1.84 each on average; Br2's p orbital along the axis of Vzz holds 1.91 electrons, and the two across it 1.84 each on average; Br3's p orbital along the axis of Vzz holds 1.90 electrons, and the two across it 1.85 each on average. These counts move charge from anions to cations, so they compare only between sites with like neighbours, and to about 0.03 electron. In our tests an imbalance of under 0.2 electron followed the gradient poorly."]}, "run_times": {"this_property": ["r²SCAN+rVV10 single point with electric field gradients (13 atoms, 100 k-points): 10 s on 16 vCPUs (Intel Xeon).", "r²SCAN+rVV10 single point (13 atoms, 100 k-points): 22 s on 16 vCPUs (Intel Xeon).", "Together these used 8.5 vCPU-minutes."]}}